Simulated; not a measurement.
{"formula": "NdZnSbO", "space_group": "P4/nmm", "property": "shifts of the vibrations at Γ with pressure", "method": {"name": "harmonic modes at Γ, from force constants by perturbation theory in r²SCAN, in cells with 2% less and more volume, with the shape and atoms relaxed", "program": "Our DFT code, with our own scripts for the modes and their slopes", "known_error": "In our tests on 14 insulators without moments, half of 62 measured slopes, all under 10 cm⁻¹ per GPa, were met within 0.4, and nine in ten within 1.1."}, "notes": ["A Grüneisen parameter is −d ln ν/d ln V, and a slope is that times the frequency over the bulk modulus, both at zero pressure and 0 K.", "In our tests, two codes' Grüneisen parameters differed by up to 0.15 for lines above 170 cm⁻¹, and mostly by up to 0.4 for those from 90 to 150, and none under 90 was compared. For a line near 90 cm⁻¹ that pressure softens fast, they were −5.9 and −4.4.", "Polar modes are taken at their transverse frequencies.", "Our tests of these vibrations against measurement had no crystal with a partly filled 4f shell in the core.", "The values leave out spin–orbit coupling.", "The remaining notes are on the crystal's structure and ground state.", "Nd is calculated as trivalent, with its 4f electrons held in the core, so their moment and levels are left out. Its PAW file is pslibrary's, regenerated with an added f projector that was set by agreement with VASP.", "The ground state's band edges weren't searched for again with spin–orbit coupling, so its gap with that may be too wide. The ground state's two gaps alone don't show whether spin–orbit coupling has inverted the bands.", "With spin–orbit coupling a gap in r²SCAN is usually too narrow, unless the bands are inverted, so it needn't be nearer the real one than the gap without.", "The ground state's values with spin–orbit coupling are our DFT code's without it, plus the changes that VASP finds in r²SCAN, since our DFT code can't add it with our PAW files that hold 4f electrons in the core."], "caution": "The crystal's structure or ground state is in some doubt; see the notes after the results.", "structure": {"origin_choice": 2, "cell": {"a": 4.171, "c": 9.57}, "sites": [["Nd", "2c", 0.25, 0.25, 0.3829], ["Zn", "2a", 0.75, 0.25, 0], ["Sb", "2c", 0.25, 0.25, 0.8191], ["O", "2b", 0.75, 0.25, 0.5]], "relaxed_in": "r²SCAN", "starting_structure": "a calculated one from the Materials Project"}, "values": {"highest_mode_slope_cm-1_per_GPa": 6.0, "highest_mode_gruneisen_parameter": 0.92, "least_gruneisen_parameter_of_modes_from_50_cm-1": 0.64, "modes": [{"frequency_cm-1": 54, "symmetry": "Eu", "allowed_in": "infrared", "gruneisen_parameter": 4.7, "slope_cm-1_per_GPa": 3.7, "kinetic_energy_and_motion": "Nd 49%, Zn 27%, Sb 20%"}, {"frequency_cm-1": 57, "symmetry": "Eg", "allowed_in": "Raman", "gruneisen_parameter": 1.5, "slope_cm-1_per_GPa": 1.3, "kinetic_energy_and_motion": "Sb 69%, Zn 28%"}, {"frequency_cm-1": 75, "symmetry": "A2u", "allowed_in": "infrared", "gruneisen_parameter": 3.0, "slope_cm-1_per_GPa": 3.3, "kinetic_energy_and_motion": "Nd 52%, Sb 34%"}, {"frequency_cm-1": 120, "symmetry": "B1g", "allowed_in": "Raman", "gruneisen_parameter": 1.8, "slope_cm-1_per_GPa": 3.2, "kinetic_energy_and_motion": "Zn 100%"}, {"frequency_cm-1": 124, "symmetry": "Eg", "allowed_in": "Raman", "gruneisen_parameter": 1.2, "slope_cm-1_per_GPa": 2.1, "kinetic_energy_and_motion": "Nd 96%"}, {"frequency_cm-1": 131, "symmetry": "Eu", "allowed_in": "infrared", "gruneisen_parameter": 1.8, "slope_cm-1_per_GPa": 3.5, "kinetic_energy_and_motion": "Zn 54%, Sb 45%"}, {"frequency_cm-1": 147, "symmetry": "A1g", "allowed_in": "Raman", "gruneisen_parameter": 1.1, "slope_cm-1_per_GPa": 2.3, "kinetic_energy_and_motion": "Sb 93%"}, {"frequency_cm-1": 157, "symmetry": "Eg", "allowed_in": "Raman", "gruneisen_parameter": 1.7, "slope_cm-1_per_GPa": 3.9, "kinetic_energy_and_motion": "Zn 70%, Sb 30%"}, {"frequency_cm-1": 171, "symmetry": "A1g", "allowed_in": "Raman", "gruneisen_parameter": 0.77, "slope_cm-1_per_GPa": 1.9, "kinetic_energy_and_motion": "Nd 93%"}, {"frequency_cm-1": 197, "symmetry": "A2u", "allowed_in": "infrared", "gruneisen_parameter": 1.03, "slope_cm-1_per_GPa": 3.0, "kinetic_energy_and_motion": "Zn 69%, Sb 29%"}, {"frequency_cm-1": 322, "symmetry": "Eu", "allowed_in": "infrared", "gruneisen_parameter": 1.34, "slope_cm-1_per_GPa": 6.4, "kinetic_energy_and_motion": "O 91%; stretches Nd–O"}, {"frequency_cm-1": 334, "symmetry": "B1g", "allowed_in": "Raman", "gruneisen_parameter": 0.78, "slope_cm-1_per_GPa": 3.8, "kinetic_energy_and_motion": "O 100%; stretches Nd–O"}, {"frequency_cm-1": 407, "symmetry": "A2u", "allowed_in": "infrared", "gruneisen_parameter": 0.64, "slope_cm-1_per_GPa": 3.8, "kinetic_energy_and_motion": "O 91%; stretches Nd–O"}, {"frequency_cm-1": 441, "symmetry": "Eg", "allowed_in": "Raman", "gruneisen_parameter": 0.92, "slope_cm-1_per_GPa": 6.0, "kinetic_energy_and_motion": "O 100%; stretches Nd–O"}], "bulk_modulus_GPa": 68, "percent_change_of_axes_for_1_percent_of_volume": {"a": 0.25, "c": 0.5}}, "ground_state": {"method": "r²SCAN", "program": "our DFT code", "energy_above_hull_meV_per_atom": 0, "magnetic_order_without_4f_moments": "none"}, "notes_on_the_results": {"notes": ["A separate calculation of its harmonic spectrum, by frozen waves, found no imaginary mode at its own wavevectors.", "The remaining notes are on the crystal's structure and ground state.", "Without spin–orbit coupling, a narrow gap in r²SCAN of a compound of Sb, Te, Hg or Tl can be too wide as well as too narrow."]}, "run_times": {"this_property": ["Our DFT code, r²SCAN relaxation in a fixed cell, 5 runs (8 atoms, 256 k-points): from 15 s (1 step) to 27 s (3 steps) on 4 vCPUs (AMD EPYC), summing to 1.8 min.", "Our DFT code, r²SCAN DFPT Γ-point phonons with their ground state, 4 runs (8 atoms): from 77 s (256 k-points) to 5.0 min (968 k-points) on 16 vCPUs, summing to 14 min.", "Together these used 3.8 vCPU-hours."]}}